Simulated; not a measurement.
{"formula": "SrV(BO3)2", "space_group": "P-1", "property": "electric field gradients and quadrupole couplings", "method": {"name": "r²SCAN+U (U = 1 eV on V)", "program": "dft", "known_error": "In our tests on 74 crystals, none a known magnet or with a U, 83 quadrupole couplings lay typically 10% from the measured ones, but small ones can be far off, and in four salts with nearly degenerate d orbitals Fe's Mössbauer splittings were mostly 1.6 to 3 times too large."}, "notes": ["The gradients are for atoms at rest. Vzz is the tensor's principal value of largest size. A coupling is the size of eQVzz/h, for the isotope's tabulated quadrupole moment Q (Stone, IAEA, INDC(NDS)-0833, 2021). A site's number counts its element's sites in the structure's order.", "The gradients are those of the magnetic state, whose order, uneven filling of the orbitals or slight distortion can give a site a gradient or an asymmetry that the structure's symmetry forbids. Where it makes a site's atoms differ, the largest is given. An NQR line leaves out the hyperfine field of that order, which would split it.", "The remaining notes are on the crystal's structure and ground state.", "r²SCAN+U can choose the wrong magnetic order, or give one to a crystal that really has none.", "A U can give moments to a compound with one d electron that really has none, as it does the metal SrVO₃, and VO₂, whose ions really pair."], "caution": "Some of these results are doubtful; see the notes after them.", "structure": {"cell": {"a": 4.848, "b": 4.849, "c": 6.019, "alpha": 90, "beta": 112.95, "gamma": 118.79}, "sites": [["Sr", "1a", 0, 0, 0], ["V", "1g", 0, 0.5, 0.5], ["B", "2i", 0.4682, 0.2296, 0.6992], ["O", "2i", 0.218, 0.5242, 0.2837], ["O", "2i", 0.2242, 0.3028, 0.6992], ["O", "2i", 0.408, 0.9274, 0.7133]], "relaxed_in": "r²SCAN+U (U = 1 eV on V)", "starting_structure": "a calculated one from the Alexandria database"}, "values": {"sites": {"Sr": {"Vzz_1e21_V_per_m2": -3.23, "asymmetry": 0.65, "isotope": "87Sr", "quadrupole_coupling_size_MHz": 23.8, "highest_NQR_line_MHz": 3.83}, "V": {"Vzz_1e21_V_per_m2": 6.93, "asymmetry": 0.32, "isotope": "51V", "quadrupole_coupling_size_MHz": 8.71, "highest_NQR_line_MHz": 1.85}, "B": {"Vzz_1e21_V_per_m2": 2.73, "asymmetry": 0.19, "Vzz_axis": "at 88° to its shortest bond (to O)", "isotope": "11B", "quadrupole_coupling_size_MHz": 2.68, "highest_NQR_line_MHz": 1.35}, "O1": {"Vzz_1e21_V_per_m2": 5.91, "asymmetry": 0.79, "isotope": "17O", "quadrupole_coupling_size_MHz": 3.66, "highest_NQR_line_MHz": 1.0}, "O2": {"Vzz_1e21_V_per_m2": 5.71, "asymmetry": 0.78, "isotope": "17O", "quadrupole_coupling_size_MHz": 3.53, "highest_NQR_line_MHz": 0.97}, "O3": {"Vzz_1e21_V_per_m2": -6.58, "asymmetry": 0.95, "isotope": "17O", "quadrupole_coupling_size_MHz": 4.07, "highest_NQR_line_MHz": 1.08}}}, "ground_state": {"method": "r²SCAN+U", "program": "dft", "energy_above_hull_meV_per_atom": 47, "magnetic_order": "antiferromagnetic"}, "notes_on_the_results": {"notes": ["By Löwdin's projections, B's p orbital along the axis of Vzz holds 0.52 electrons, and the two across it 0.64 each on average. These counts move charge from anions to cations, so they compare only between sites with like neighbours, and to about 0.03 electron. In our tests an imbalance of under 0.2 electron followed the gradient poorly.", "Where the asymmetry is near 1, Vzz's sign and axis say little.", "The remaining notes are on the crystal's structure and ground state.", "The electrons with a U may settle in several states, and this is the lowest that a search found in this cell."]}, "run_times": {"this_property": ["r²SCAN+U single point with electric field gradients (20 atoms, 168 k-points, spin-polarised): 41 s on 16 vCPUs (AMD EPYC).", "r²SCAN+U single point (20 atoms, 168 k-points, spin-polarised): 46 s on 16 vCPUs (AMD EPYC).", "Together these used 23 vCPU-minutes."]}}